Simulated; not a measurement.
{"formula": "TiVMn", "space_group": "Imma", "property": "magnetic ordering temperature, exchange couplings and magnons", "method": {"name": "r²SCAN linear response, with a classical Monte Carlo", "program": "The DFT code and UppASD 6.0.2"}, "notes": ["The spins are turned slightly, with all the electrons free to relax, and the energy is mapped on E = −Σ J e·e over pairs of unit vectors, so a positive J favours parallel spins.", "The Curie–Weiss temperature is much rougher than an ordering temperature, and can have the wrong sign where couplings compete.", "A coupling's neighbours are the number of such pairs that an atom of its first site has, on average.", "The remaining notes are on the crystal's structure and ground state.", "r²SCAN can give a metal moments that are too large, or that the real one lacks, and can choose the wrong order."], "caution": "Some of these results are doubtful; see the notes after them.", "values": {"curie_temperature_K": 1030, "mean_field_temperature_K": 1550, "curie_weiss_temperature_K": -391, "model_keeps_the_order": true, "magnon_bandwidth_meV": 1070, "mean_spins_with_what_they_induce_μB": {"V": 0.76, "Mn": 2.27}, "chief_couplings": [{"pair": "V–Mn", "distance_Å": 2.47, "neighbours": 4, "spins": "opposed", "J_meV": -97.6}, {"pair": "V–V", "distance_Å": 2.47, "neighbours": 2, "spins": "parallel", "J_meV": -44.3}, {"pair": "Mn–Mn", "distance_Å": 2.55, "neighbours": 2, "spins": "parallel", "J_meV": 12.9}, {"pair": "Mn–Mn", "distance_Å": 4.93, "neighbours": 4, "spins": "parallel", "J_meV": -12.1}, {"pair": "Mn–Mn", "distance_Å": 4.93, "neighbours": 6, "spins": "parallel", "J_meV": 9.3}, {"pair": "Mn–Mn", "distance_Å": 5.11, "neighbours": 2, "spins": "parallel", "J_meV": 17.7}, {"pair": "Mn–Mn", "distance_Å": 5.56, "neighbours": 4, "spins": "parallel", "J_meV": 8.8}]}, "structure": {"cell": {"a": 5.109, "b": 4.936, "c": 6.844}, "sites": [["Ti", "4e", 0, 0.25, 0.6224], ["V", "4a", 0, 0, 0], ["Mn", "4c", 0.25, 0.25, 0.25]], "relaxed_in": "r²SCAN", "starting_structure": "a calculated one from the Alexandria database"}, "ground_state": {"method": "r²SCAN", "program": "dft", "energy_above_hull_meV_per_atom": 12, "magnetic_order": "ferrimagnetic"}, "notes_on_the_results": {"notes": ["In this calculation it is a metal. The moment on Ti (0.77 μB) counts as induced, and not as a spin. Induced moments are by Hirshfeld's partitioning. The spins of Mn are given the atoms' own moments, by Hirshfeld's partitioning, since the DFT code's figure for the moment that turns with each is much smaller, or of the other sign. The magnons depend on that choice, and are rough.", "All of one atom's couplings add up to: V +304, Mn +475 meV. In such a sum each counts as positive where it favours this order. The model fades them out between 12 and 24 Å, and each sum is of the faded ones, though the chief couplings are given whole. In the model, parallel spins lie 348 meV per spin above this order, with the structure held.", "In the model this order is stable against every small turn, so no spiral, canting or other order lies lower.", "Pairs with the small moments of V carry 79% of the couplings. Such moments change their size as they turn, which the model leaves out, so the temperatures are rough. In a ferrimagnet the Curie–Weiss temperature describes only the susceptibility far above the transition, and says little about the transition itself.", "The magnons are from linear spin-wave theory without anisotropy, and the stiffness D of ħω = Dq² is 7890 meV Å², the geometric mean of three principal values that run from 6500 to 8700. That is an exchange stiffness A of 19 pJ/m. The stiffness is for the crystal's own net moment, which is 0.18 times the sum of the model's spins. With the two so far apart, neither stiffness is given as a value. The higher magnons would be broadened by the electrons' spin flips.", "The response is on a k-mesh of 1,000 points, with a smearing of 0.1 eV.", "A metal's distant couplings converge slowly. In our test on 142 metals of up to 16 atoms, by the force theorem, a k-mesh 1.5 times as fine, with the couplings faded out by 36 Å, changed the mean-field temperature by a median 1%. It changed those stiffnesses and magnon speeds that we would give as values by a median 3%, and one in ten by over 14%, and it reversed the order's stability against small turns in 9 of the metals."]}, "run_times": {"this_property": ["r²SCAN single point (6 atoms, 192 k-points, spin-polarised, light settings): 9 s on 4 vCPUs (AMD EPYC).", "r²SCAN single point with exchange couplings (6 atoms, 10×10×10 k-mesh, spin-polarised): 11 min on 8 vCPUs (Intel Xeon).", "UppASD, classical Heisenberg Monte Carlo temperature scan with the model's ground state and spin waves (4 spins and 5,332 couplings per cell, supercells of some thousands of spins): 8.8 min on 4 vCPUs (AMD EPYC).", "Together these used 2.1 vCPU-hours."]}}